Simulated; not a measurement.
{"step": "HI* → H* + I*", "covered_by": "P*, 8 in the cell, or 7.9 a nm²", "face": "RhAl(110)", "about": "Part of a network of reactions for the thermal atomic layer deposition of RhAl on itself. The slab was cut from the crystal at rev-vdW-DF2's lattice (a = 2.990 Å), and is 6.4 Å thick, with its lowest 50% of atoms held and Al and Rh outermost. In rev-vdW-DF2 it had the lowest surface energy of 8 endings of 5 low-index faces that aren't polar, each in its smallest cell, at chemical potentials midway between those of the film's equilibria with its two neighbouring solids. In rev-vdW-DF2's tests of this slab with Cl, CO and an adatom, a finer k-mesh than the energies' moved an energy of adsorption by up to 0.04 eV (2.3%), a wider cell (where the site was the same) by 0.009 eV (0.5%), and more held layers by 0.06 eV (3.7%), where the percentages are of those energies' mean size.", "method": "Plane-wave PAW DFT in our DFT code. rev-vdW-DF2 made the structures and vibrations, from starts that learned potentials proposed, and r²SCAN+rVV10, optB88-vdW and RPBE are single points on those structures. optB88-vdW is close kin to rev-vdW-DF2, so their agreement shows little. RPBE has no dispersion, so it binds large fragments too weakly, to the slab and to each other. A star marks what is adsorbed. Energies are electronic, with no zero-point energy unless they say so. PET-MAD ran with D3 dispersion. The slab is Al32Rh32, with its lowest 32 atoms held, in a cell of 1.01 nm² by 25 Å, with a dipole correction. Its k-mesh is 2×2 shifted for structures and 3×3 for energies, which are extrapolated from a Gaussian smearing of 0.2 eV. Each energy had a search for lower electronic states. rev-vdW-DF2's also tested for a magnet, and the other methods have spin only where it found one. In a bond or a structure the slab's atoms are marked (s) and the layer's (l), and z is from the slab's highest atom under the layer alone. Atoms count as bonded within 1.22 times the sum of their covalent radii plus 0.1 Å, and hollows of different stacking aren't told apart. Wavenumbers are with the slab held still, so by the reduced mass the stretch of a bond to one of its atoms is too low, by up to about half where that atom is much the lighter. The layer is held still too, so the stretch of a heavy atom's bond to one of its light atoms can be several times too low. The layer serves as the surface. Its atoms stay near their places in the lowest arrangement found in which all touch the slab, and none of the slab's moves by over about 1.8 Å. Each energy is taken against that layer alone. Whatever the equation names is added to the whole layer. Whether such a layer would form, or last at a process's temperature, isn't tested here. Each reactant and product is at its lowest found, in a cell of its own with the whole layer.", "the_layer_alone_in_rev-vdW-DF2": {"copies_by_their_bonds": {"P to 2 Al and 1 Rh": 4, "P to 1 Al and 1 Rh": 4}, "contacts_of_bonding_length_between_copies": {"P–P": 8}}, "search": "The learned potential PET-MAD began 18 scans and 40 guesses with the bonds half made, and refined the lowest. DFT tried 4 of its lowest paths, and a lower one may exist. Moves between sites are taken to be faster than the step.", "known_errors": ["Against 15 barriers of small molecules on Ru, Rh, Ir and NiAl, derived from measurements (three are those of functionals that match molecular beams, one of them RPBE), the mean absolute error was 0.41 eV (46% of the mean size) in rev-vdW-DF2, 0.50 (55%) in r²SCAN+rVV10, 0.35 (39%) in optB88-vdW and 0.16 (18%) in RPBE. On average rev-vdW-DF2 put the 7 from the gas 0.56 eV (77%) too low, the 5 splittings on the surface 0.29 eV (31%) too low and the 3 recombinations 0.28 eV (22%) too high. In rev-vdW-DF2, 29 differences between them of over 0.2 eV (0.87 on average) were 58% off, and 86% had the right sign. So rev-vdW-DF2 missed our pass mark (0.2 eV and 25%, with differences under 50% off and 85% right in sign). RPBE met it. Trends between faces are barely tested. No measured case had a halogen, a precursor or a large ligand, or was on Mo or a silicide.", "That check is of clean faces. Among spectators only two values were checked, water's binding among O on Ru and CO's barrier to burning among O on Rh (with 0.44 of a layer, against the measured 0.5), and the mean absolute error was 0.18 eV (20% of the mean size) in rev-vdW-DF2, 0.33 (37%) in r²SCAN+rVV10, 0.18 (21%) in optB88-vdW and 0.27 (30%) in RPBE. These are too few for a pass.", "A lower arrangement may exist. A fragment that is no step's reactant has seldom had such a start.", "Of 161 random states and tops on covered faces, a search twice as long from another seed found one lower by over 0.1 eV for 29 (18%), by 1.12 eV at most, and only a higher one for 25. It found one for 1 of the 2 that had none.", "In 14 random cases with no spin in the narrower cells, VASP's r²SCAN+rVV10 gave the saddles' heights over their two ends within 0.008 eV of this program's on average (1.0% of their mean size), and 0.04 eV at worst."], "outcome": "On the lowest proposed path DFT found no saddle, and its start relaxed straight to the products. The top is no stationary point: DFT relaxed it with its reacting coordinates held where PET-MAD's path was highest, and with springs on any other bond within the adsorbate that was about to part.", "top_above_the_free_molecule_eV": {"clean": {"rev-vdW-DF2": -0.64, "r²SCAN+rVV10": -0.75, "optB88-vdW": -0.62, "RPBE": -0.11}}, "top_above_the_products_eV": {"clean": {"rev-vdW-DF2": 1.85, "r²SCAN+rVV10": 2.03, "optB88-vdW": 1.8, "RPBE": 1.76}}, "rates": {"about": "By transition-state theory, at kT/h over the highest in free energy of the top and the two sides, with no tunnelling, diffusion or count of equivalent paths. Where two fragments meet, a constant is per site, and is to be multiplied by both coverages. The adsorbate's atoms vibrate harmonically on a rigid slab, with imaginary modes and those under 50 cm⁻¹ raised to that, which understates the entropy of what is loosely bound. They leave out the layer's own vibrations and the entropy of its arrangements. The reactants apart have no energy here, so no rise to them is counted.", "°C": [200, 300, 400]}, "in_rev-vdW-DF2": {"apart": {"H*": "H to 1 P", "I*": "I to 1 Al"}, "along_the_path": {"top": {"eV_against_the_top_on_the_structures_mesh": 0.0, "parting_I1–H2_Å": 1.74, "bonded": "no bond to the slab"}, "after": {"eV_against_the_top_on_the_structures_mesh": -0.7, "parting_I1–H2_Å": 3.18, "bonded": "I to 1 Al; H to 1 P"}}, "at_the_top": {"bonds_to_the_slab_Å": "none, and the nearest contact is 1.87 Å", "own_bonds_Å": {"I1–H2": 1.74}, "bader_charge_e": -0.14, "bader_charges_e": {"I1": -0.16, "H2": 0.02}, "work_function_eV": {"the_layer_alone": 5.0, "with_it": 5.23}, "wavenumbers_cm-1": "15i 24 62 477 550 1182", "structure_Å": "I1 0.00 0.00 3.67; H2 -1.50 0.73 3.19"}}, "notes": ["HI* has no energy on this layer, as no state was found in which both stay whole.", "On the clean face, the saddle's mode hardly changes the reacting I–H distance, so it's mainly another motion, such as a turn, a slide or an approach to the slab."], "notes_on_the_results": {"doubts": ["H* moves an atom of the slab or the layer by 1.1 Å, so it doesn't simply lie on the face as that was cut."]}, "run_times": ["a search for a fragment's layers with the learned potential PET-MAD (82 atoms): 1,605 s on 16 vCPUs (AMD EPYC).", "anneals by molecular dynamics, and relaxations with a learned potential, and not DFT (72 atoms): 125 s on one shared H100.", "relaxations with a learned potential, and not DFT (72 atoms): 2 s on one shared H100.", "rev-vdW-DF2 relaxation of a slab in our DFT code, 4 runs (72 atoms): 60 to 104 s each on 16 vCPUs (AMD EPYC, Intel Xeon).", "rev-vdW-DF2 single point on a slab in our DFT code, with a search for lower electronic states, 4 runs (72 to 74 atoms): 23 to 470 s each on 16 vCPUs (AMD EPYC, Intel Xeon).", "a search for a fragment's poses with the learned potential PET-MAD (74 atoms): 168 s on 16 vCPUs (AMD EPYC).", "a search for a step's saddles with the learned potential PET-MAD (74 atoms): 432 s on 16 vCPUs (AMD EPYC).", "rev-vdW-DF2 search for a saddle and its ends in our DFT code, with the learned potential PET-MAD choosing the steps (74 atoms): 1,292 s on 16 vCPUs (Intel Xeon).", "r²SCAN+rVV10 single point on a slab in our DFT code, with a search for lower electronic states, 2 runs (72 to 74 atoms): 102 to 292 s each on 16 vCPUs (AMD EPYC, Intel Xeon).", "optB88-vdW single point on a slab in our DFT code, with a search for lower electronic states, 2 runs (72 to 74 atoms): 36 to 71 s each on 16 vCPUs (AMD EPYC, Intel Xeon).", "RPBE single point on a slab in our DFT code, with a search for lower electronic states, 2 runs (72 to 74 atoms): 26 to 38 s each on 16 vCPUs (AMD EPYC).", "rev-vdW-DF2 force constants of an adsorbate by finite differences in our DFT code (74 atoms): 314 s on 16 vCPUs (Intel Xeon)."]}